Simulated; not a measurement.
{"material": "amorphous Ca₀.₈La₀.₂O₁.₁ on Si", "family": "amorphous insulators on silicon, germanium and other cubic channels", "design": {"channel": "Si", "host": "Ca", "guest": "La", "share": 0.2, "nitrogen": 0}, "what": "one periodic stack of amorphous Ca₀.₈La₀.₂O₁.₁ and Si(001), with two interfaces", "formula": "Ca48La12O82Si88", "method": "A stack is periodic, with two abrupt interfaces on Si(001), and has no native oxide, interlayer, hydrogen or fixed charge. The insulator has just enough extra anions to take the electrons of the faces' cut bonds. The insulator was melted and quenched between the faces by the learned potential PET-MAD, with every mass set to 25 u, under restraints that keep the channel whole, its back bonds free of anions, the anions apart and the film unpolarised. Then r²SCAN relaxed it for up to about eight steps at one k-point, with the channel's inner planes held, and lined up the two sides by the potentials at their atoms. The insulator's edges are medians over 6 cells of the glass alone, which PET-MAD quenched and r²SCAN relaxed. They are from PBE0 with 1/ε∞ of exact exchange, in one snapshot of PET-MAD's zero-point and 300 K vibrations. The channel's edges are HSE06's at r²SCAN's lattice, with the valence edge raised as spin–orbit coupling raises r²SCAN's. The code is our DFT code, but for the channel's lattice and spin–orbit shift and the glass's ε∞, which are VASP's.", "check_against_measurements": {"summary": "This method failed its check, against internal photoemission from one group on 12 channels and photoemission from seven groups on silicon. Between channels, a change in the insulator's conduction edge over the channel's valence edge was 0.68 eV off (root mean square), where 0.5 was allowed and predicting no change gives 0.70. A change of insulator was 0.69 eV off for electrons, against 0.64, and 0.87 for holes, against 0.92. Without silica, both were about twice as far off as predicting no change. Against internal photoemission, the conduction edges of insulators other than silica lay 0.5 eV too low on silicon, on average, and 0.5 eV too high on germanium. Barriers for holes were 0.7 eV too high on average, and Al₂O₃'s and HfO₂'s on silicon 0.9 to 2.3 eV too high. Nine of the alloy channels weren't compared, SiGe among them. The channel's gap, which the barrier for electrons subtracts, is unchecked, as are the density, the permittivity and the bonds.", "properties": {}}, "caveats": ["The potential feels no long-range field, and it sets where the ions near the interface end up, and so the interface's dipole. Melting eight pairs again in r²SCAN moved their mean barriers by up to 0.7 eV, and the standard errors leave that out.", "A stack has a gap if r²SCAN gives it over 0.3 eV at its one k-point. The others are averaged in, and the mean is unsound if they are the majority.", "By our own rule, a cell is partly crystallised if its cations' strongest Bragg peak is over half a perfect crystal's. Glassy ones have 0.15 to 0.4 of it, and some lie between.", "The hybrid's gaps of these glasses can miss those of real films by about 2 eV either way. Silica's is 9.9 eV against a measured 8.9 (Afanas'ev and Stesmans, 2000)."], "this_stack": {"electron_barrier_ev": 1.533, "hole_barrier_ev": 2.026, "r2scan_gap_at_one_k_point_ev": 1.244}, "mean_of_all_stacks": {"electron_barrier_ev": 1.241, "hole_barrier_ev": 2.318, "percent_with_a_gap": 90.0}, "partly_crystallised": false, "strongest_bragg_peak_of_the_cations": 0.23, "mean_atom_of_the_channel_faces": {"bonds_to_insulator_anions": 2.0, "bonds_to_insulator_cations": 0.0, "bonds_along_the_face": 0.0, "share_with_under_four_bonds": 0.0}, "largest_force_left_ev_angstrom": 0.519, "quench_ps": 13.8, "structure_from_learned_potential": {"lattice_angstrom": [[10.88, 0.0, 0.0], [0.0, 10.88, 0.0], [0.0, 0.0, 36.335]], "sites_fractional": [["Si", 0.0163, 0.0385, 0.3739], ["Si", 0.2384, 0.2385, 0.3772], ["Si", 0.9742, 0.4887, 0.3775], ["Si", 0.2766, 0.7725, 0.3734], ["Si", 0.4817, 0.9866, 0.3754], ["Si", 0.7737, 0.2744, 0.3742], ["Si", 0.5321, 0.5255, 0.3758], ["Si", 0.735, 0.7401, 0.3736], ["Si", 0.1273, 0.3839, 0.3412], ["Si", 0.3756, 0.1298, 0.338], ["Si", 0.124, 0.8809, 0.3393], ["Si", 0.3849, 0.6289, 0.3378], ["Si", 0.6298, 0.3803, 0.3375], ["Si", 0.8779, 0.1365, 0.3351], ["Si", 0.6247, 0.8811, 0.3375], ["Si", 0.8744, 0.6271, 0.3369], ["Si", 0.0076, 0.2593, 0.2996], ["Si", 0.251, 0.0024, 0.3002], ["Si", 0.0023, 0.7529, 0.3006], ["Si", 0.2528, 0.5032, 0.3015], ["Si", 0.5024, 0.2528, 0.3005], ["Si", 0.7525, 0.0036, 0.3], ["Si", 0.5038, 0.7537, 0.2991], ["Si", 0.7519, 0.5026, 0.2988], ["Si", 0.125, 0.125, 0.262], ["Si", 0.375, 0.375, 0.262], ["Si", 0.125, 0.625, 0.262], ["Si", 0.375, 0.875, 0.262], ["Si", 0.625, 0.125, 0.262], ["Si", 0.875, 0.375, 0.262], ["Si", 0.625, 0.625, 0.262], ["Si", 0.875, 0.875, 0.262], ["Si", 0.0, 0.0, 0.2246], ["Si", 0.25, 0.25, 0.2246], ["Si", 0.0, 0.5, 0.2246], ["Si", 0.25, 0.75, 0.2246], ["Si", 0.5, 0.0, 0.2246], ["Si", 0.75, 0.25, 0.2246], ["Si", 0.5, 0.5, 0.2246], ["Si", 0.75, 0.75, 0.2246], ["Si", 0.125, 0.375, 0.1871], ["Si", 0.375, 0.125, 0.1871], ["Si", 0.125, 0.875, 0.1871], ["Si", 0.375, 0.625, 0.1871], ["Si", 0.625, 0.375, 0.1871], ["Si", 0.875, 0.125, 0.1871], ["Si", 0.625, 0.875, 0.1871], ["Si", 0.875, 0.625, 0.1871], ["Si", 0.0, 0.25, 0.1497], ["Si", 0.25, 0.0, 0.1497], ["Si", 0.0, 0.75, 0.1497], ["Si", 0.25, 0.5, 0.1497], ["Si", 0.5, 0.25, 0.1497], ["Si", 0.75, 0.0, 0.1497], ["Si", 0.5, 0.75, 0.1497], ["Si", 0.75, 0.5, 0.1497], ["Si", 0.125, 0.125, 0.1123], ["Si", 0.375, 0.375, 0.1123], ["Si", 0.125, 0.625, 0.1123], ["Si", 0.375, 0.875, 0.1123], ["Si", 0.625, 0.125, 0.1123], ["Si", 0.875, 0.375, 0.1123], ["Si", 0.625, 0.625, 0.1123], ["Si", 0.875, 0.875, 0.1123], ["Si", 0.9998, 0.9996, 0.0755], ["Si", 0.2523, 0.2477, 0.0743], ["Si", 0.0017, 0.4981, 0.0743], ["Si", 0.2515, 0.7482, 0.0735], ["Si", 0.5005, 0.9999, 0.0726], ["Si", 0.7505, 0.2494, 0.0729], ["Si", 0.5025, 0.4978, 0.0749], ["Si", 0.7464, 0.7545, 0.0746], ["Si", 0.1268, 0.3712, 0.0364], ["Si", 0.3756, 0.1248, 0.0345], ["Si", 0.1201, 0.8741, 0.0373], ["Si", 0.3834, 0.6231, 0.0363], ["Si", 0.6229, 0.3746, 0.0348], ["Si", 0.8804, 0.1222, 0.036], ["Si", 0.6265, 0.8784, 0.0335], ["Si", 0.8741, 0.6269, 0.0393], ["Si", 0.0228, 0.2274, 0.9972], ["Si", 0.2244, 0.0173, 0.0003], ["Si", 0.9772, 0.7634, 0.9997], ["Si", 0.2762, 0.475, 0.0009], ["Si", 0.4806, 0.2666, 0.9951], ["Si", 0.7798, 0.9797, 0.9966], ["Si", 0.5251, 0.7286, 0.9964], ["Si", 0.7351, 0.5254, 0.0007], ["Ca", 0.0051, 0.3607, 0.6875], ["Ca", 0.1171, 0.8141, 0.6056], ["O", 0.5908, 0.9787, 0.8806], ["O", 0.7449, 0.2545, 0.8934], ["Ca", 0.1461, 0.7141, 0.6923], ["O", 0.8699, 0.861, 0.9852], ["Ca", 0.9857, 0.0857, 0.8151], ["O", 0.0015, 0.5581, 0.4156], ["O", 0.2438, 0.3337, 0.7887], ["Ca", 0.512, 0.7793, 0.5394], ["O", 0.7543, 0.0482, 0.9581], ["Ca", 0.2549, 0.5281, 0.5999], ["O", 0.796, 0.9037, 0.5657], ["O", 0.115, 0.9468, 0.6526], ["O", 0.2945, 0.2677, 0.4172], ["O", 0.6362, 0.6324, 0.3885], ["Ca", 0.8671, 0.6092, 0.71], ["O", 0.7731, 0.0762, 0.4862], ["O", 0.2609, 0.9457, 0.9632], ["Ca", 0.4401, 0.2958, 0.5922], ["O", 0.7139, 0.1787, 0.7441], ["Ca", 0.6535, 0.5246, 0.6285], ["O", 0.3713, 0.368, 0.985], ["O", 0.9209, 0.7405, 0.6128], ["La", 0.6578, 0.4656, 0.8717], ["Ca", 0.2896, 0.0561, 0.5425], ["Ca", 0.5866, 0.1247, 0.5204], ["Ca", 0.5102, 0.044, 0.6168], ["O", 0.2795, 0.2737, 0.5523], ["Ca", 0.3261, 0.3208, 0.4944], ["O", 0.5362, 0.309, 0.4892], ["O", 0.248, 0.7968, 0.8963], ["Ca", 0.4336, 0.7128, 0.6237], ["Ca", 0.0671, 0.46, 0.7907], ["O", 0.0525, 0.2763, 0.4841], ["Ca", 0.782, 0.9854, 0.7572], ["O", 0.1266, 0.4494, 0.8935], ["Ca", 0.0192, 0.4908, 0.9495], ["O", 0.8197, 0.4399, 0.4837], ["La", 0.0275, 0.7937, 0.4319], ["O", 0.4572, 0.1468, 0.8219], ["Ca", 0.7975, 0.3288, 0.7786], ["O", 0.8773, 0.3752, 0.3891], ["O", 0.3655, 0.1088, 0.7238], ["O", 0.1861, 0.0272, 0.8039], ["O", 0.3366, 0.7042, 0.5671], ["La", 0.1101, 0.1611, 0.6231], ["Ca", 0.0342, 0.487, 0.4744], ["O", 0.1232, 0.924, 0.553], ["O", 0.9879, 0.0502, 0.7528], ["Ca", 0.2517, 0.738, 0.9552], ["Ca", 0.3621, 0.9712, 0.7706], ["Ca", 0.3538, 0.9261, 0.4544], ["O", 0.0888, 0.567, 0.5589], ["La", 0.9585, 0.3234, 0.88], ["La", 0.9585, 0.9873, 0.6927], ["O", 0.8124, 0.4087, 0.6539], ["La", 0.7533, 0.6144, 0.4591], ["Ca", 0.6021, 0.0094, 0.8192], ["Ca", 0.5662, 0.0741, 0.7126], ["O", 0.3752, 0.8825, 0.3868], ["Ca", 0.0863, 0.8438, 0.7723], ["O", 0.9688, 0.7894, 0.7235], ["Ca", 0.7424, 0.0058, 0.4288], ["O", 0.57, 0.9226, 0.7616], ["O", 0.4888, 0.4702, 0.4147], ["O", 0.0274, 0.698, 0.9625], ["O", 0.654, 0.6838, 0.8813], ["Ca", 0.8053, 0.6816, 0.9255], ["O", 0.9406, 0.6973, 0.482], ["O", 0.3311, 0.136, 0.6267], ["O", 0.2315, 0.7153, 0.412], ["La", 0.1988, 0.7149, 0.5216], ["O", 0.388, 0.762, 0.4869], ["O", 0.5299, 0.0313, 0.4155], ["Ca", 0.3043, 0.3757, 0.9142], ["O", 0.1571, 0.222, 0.6882], ["O", 0.7992, 0.4794, 0.9629], ["O", 0.9297, 0.4319, 0.7435], ["O", 0.2909, 0.1631, 0.8962], ["O", 0.791, 0.4813, 0.5777], ["O", 0.9997, 0.1007, 0.8787], ["O", 0.6522, 0.4294, 0.8117], ["Ca", 0.4934, 0.8043, 0.8973], ["O", 0.478, 0.9878, 0.5561], ["Ca", 0.3634, 0.2558, 0.6765], ["O", 0.626, 0.2471, 0.5688], ["O", 0.2505, 0.848, 0.7327], ["Ca", 0.0845, 0.3429, 0.548], ["O", 0.1288, 0.1333, 0.3866], ["O", 0.4628, 0.7629, 0.9578], ["O", 0.4849, 0.8893, 0.6596], ["O", 0.7213, 0.2139, 0.4119], ["O", 0.9623, 0.2972, 0.8182], ["O", 0.658, 0.6414, 0.5113], ["O", 0.8841, 0.5356, 0.8884], ["Ca", 0.8047, 0.2695, 0.6], ["La", 0.7486, 0.8386, 0.6289], ["Ca", 0.8052, 0.6864, 0.5538], ["O", 0.1082, 0.3713, 0.6152], ["O", 0.7889, 0.7961, 0.412], ["Ca", 0.7457, 0.2461, 0.6841], ["O", 0.3337, 0.1087, 0.4836], ["O", 0.9119, 0.8185, 0.8901], ["O", 0.6264, 0.7152, 0.5951], ["O", 0.8094, 0.9597, 0.8211], ["Ca", 0.8523, 0.2545, 0.4642], ["O", 0.9696, 0.2843, 0.9593], ["La", 0.8067, 0.0046, 0.8928], ["Ca", 0.5891, 0.8012, 0.7072], ["O", 0.1456, 0.9165, 0.4645], ["O", 0.5636, 0.1948, 0.6612], ["O", 0.4465, 0.476, 0.6211], ["La", 0.9287, 0.0076, 0.5339], ["La", 0.1709, 0.9979, 0.9055], ["La", 0.9632, 0.5332, 0.6172], ["O", 0.5381, 0.2311, 0.9559], ["Ca", 0.3623, 0.6016, 0.4488], ["Ca", 0.7486, 0.2626, 0.9548], ["Ca", 0.2617, 0.1894, 0.8341], ["Ca", 0.4611, 0.3461, 0.8071], ["Ca", 0.5097, 0.2563, 0.4308], ["O", 0.7385, 0.9456, 0.6941], ["O", 0.9515, 0.0056, 0.4128], ["O", 0.1244, 0.122, 0.985], ["Ca", 0.0809, 0.6595, 0.8749], ["O", 0.6976, 0.6726, 0.6736], ["O", 0.4603, 0.3771, 0.8722], ["O", 0.2368, 0.69, 0.6393], ["O", 0.64, 0.6341, 0.9856], ["O", 0.027, 0.6755, 0.8152], ["Ca", 0.6656, 0.4224, 0.5288], ["O", 0.0275, 0.5588, 0.6777], ["O", 0.9086, 0.1607, 0.6542], ["O", 0.2332, 0.5194, 0.4866], ["Ca", 0.1763, 0.178, 0.7483], ["Ca", 0.8368, 0.7415, 0.8384], ["Ca", 0.2992, 0.9647, 0.6806], ["O", 0.9655, 0.1817, 0.5688], ["Ca", 0.507, 0.1722, 0.8912], ["Ca", 0.1507, 0.127, 0.4537], ["O", 0.2254, 0.5276, 0.9622]]}, "structure_after_r2scan": {"lattice_angstrom": [[10.88, 0.0, 0.0], [0.0, 10.88, 0.0], [0.0, 0.0, 36.335]], "sites_fractional": [["Si", 0.0131, 0.0322, 0.3745], ["Si", 0.2342, 0.2327, 0.3781], ["Si", 0.9709, 0.4831, 0.3757], ["Si", 0.272, 0.7684, 0.3737], ["Si", 0.4772, 0.9825, 0.3755], ["Si", 0.7697, 0.2697, 0.3739], ["Si", 0.5265, 0.5205, 0.3759], ["Si", 0.7305, 0.7355, 0.3731], ["Si", 0.1255, 0.3783, 0.3411], ["Si", 0.3727, 0.1274, 0.3385], ["Si", 0.1212, 0.8773, 0.3393], ["Si", 0.3802, 0.6255, 0.338], ["Si", 0.6256, 0.3766, 0.3376], ["Si", 0.8765, 0.1325, 0.3354], ["Si", 0.6221, 0.8791, 0.3376], ["Si", 0.8717, 0.6248, 0.3366], ["Si", 0.0055, 0.256, 0.2995], ["Si", 0.2489, 0.0002, 0.3002], ["Si", 0.0003, 0.7507, 0.3002], ["Si", 0.2503, 0.5001, 0.3012], ["Si", 0.4997, 0.2499, 0.3003], ["Si", 0.7507, 0.0015, 0.2999], ["Si", 0.5011, 0.7507, 0.2993], ["Si", 0.7489, 0.4998, 0.2988], ["Si", 0.125, 0.125, 0.262], ["Si", 0.375, 0.375, 0.262], ["Si", 0.125, 0.625, 0.262], ["Si", 0.375, 0.875, 0.262], ["Si", 0.625, 0.125, 0.262], ["Si", 0.875, 0.375, 0.262], ["Si", 0.625, 0.625, 0.262], ["Si", 0.875, 0.875, 0.262], ["Si", 0.0, 0.0, 0.2246], ["Si", 0.25, 0.25, 0.2246], ["Si", 0.0, 0.5, 0.2246], ["Si", 0.25, 0.75, 0.2246], ["Si", 0.5, 0.0, 0.2246], ["Si", 0.75, 0.25, 0.2246], ["Si", 0.5, 0.5, 0.2246], ["Si", 0.75, 0.75, 0.2246], ["Si", 0.125, 0.375, 0.1871], ["Si", 0.375, 0.125, 0.1871], ["Si", 0.125, 0.875, 0.1871], ["Si", 0.375, 0.625, 0.1871], ["Si", 0.625, 0.375, 0.1871], ["Si", 0.875, 0.125, 0.1871], ["Si", 0.625, 0.875, 0.1871], ["Si", 0.875, 0.625, 0.1871], ["Si", 0.0, 0.25, 0.1497], ["Si", 0.25, 0.0, 0.1497], ["Si", 0.0, 0.75, 0.1497], ["Si", 0.25, 0.5, 0.1497], ["Si", 0.5, 0.25, 0.1497], ["Si", 0.75, 0.0, 0.1497], ["Si", 0.5, 0.75, 0.1497], ["Si", 0.75, 0.5, 0.1497], ["Si", 0.125, 0.125, 0.1123], ["Si", 0.375, 0.375, 0.1123], ["Si", 0.125, 0.625, 0.1123], ["Si", 0.375, 0.875, 0.1123], ["Si", 0.625, 0.125, 0.1123], ["Si", 0.875, 0.375, 0.1123], ["Si", 0.625, 0.625, 0.1123], ["Si", 0.875, 0.875, 0.1123], ["Si", 0.9993, 0.9988, 0.0756], ["Si", 0.2524, 0.2464, 0.0742], ["Si", 0.0012, 0.498, 0.0745], ["Si", 0.2517, 0.7475, 0.0738], ["Si", 0.501, 0.9986, 0.0727], ["Si", 0.7503, 0.2488, 0.0731], ["Si", 0.5031, 0.4972, 0.0747], ["Si", 0.7463, 0.754, 0.0745], ["Si", 0.1245, 0.3699, 0.0367], ["Si", 0.3737, 0.1202, 0.0345], ["Si", 0.119, 0.8713, 0.0379], ["Si", 0.3823, 0.6224, 0.0365], ["Si", 0.6224, 0.3719, 0.0347], ["Si", 0.8764, 0.119, 0.0363], ["Si", 0.6257, 0.8766, 0.033], ["Si", 0.8718, 0.6243, 0.0393], ["Si", 0.0182, 0.2235, 0.9984], ["Si", 0.2207, 0.0137, 0.0002], ["Si", 0.9764, 0.7612, 0.0003], ["Si", 0.2765, 0.4729, 0.0016], ["Si", 0.4782, 0.2622, 0.996], ["Si", 0.7783, 0.9769, 0.9955], ["Si", 0.5226, 0.7272, 0.9963], ["Si", 0.733, 0.5228, 0.0002], ["Ca", 0.9847, 0.3409, 0.69], ["Ca", 0.0813, 0.8112, 0.6053], ["O", 0.5837, 0.985, 0.8751], ["O", 0.7229, 0.2689, 0.8925], ["Ca", 0.1082, 0.702, 0.691], ["O", 0.8718, 0.8603, 0.9857], ["Ca", 0.9663, 0.081, 0.8102], ["O", 0.0038, 0.5507, 0.4138], ["O", 0.2131, 0.3156, 0.7873], ["Ca", 0.5063, 0.7564, 0.5394], ["O", 0.7517, 0.0401, 0.9563], ["Ca", 0.2271, 0.5366, 0.6036], ["O", 0.8263, 0.8583, 0.5671], ["O", 0.1009, 0.9576, 0.65], ["O", 0.2901, 0.2645, 0.4181], ["O", 0.6316, 0.6272, 0.3868], ["Ca", 0.8356, 0.5881, 0.7071], ["O", 0.7602, 0.0635, 0.4871], ["O", 0.251, 0.9419, 0.9627], ["Ca", 0.4105, 0.296, 0.5894], ["O", 0.6886, 0.143, 0.7561], ["Ca", 0.6258, 0.5044, 0.6284], ["O", 0.3692, 0.3638, 0.9864], ["O", 0.9154, 0.7475, 0.6383], ["La", 0.6296, 0.4712, 0.8719], ["Ca", 0.2869, 0.042, 0.5451], ["Ca", 0.5773, 0.1143, 0.5222], ["Ca", 0.507, 0.0482, 0.6187], ["O", 0.2529, 0.2545, 0.551], ["Ca", 0.3041, 0.3029, 0.494], ["O", 0.5179, 0.2972, 0.4911], ["O", 0.2386, 0.795, 0.8951], ["Ca", 0.4198, 0.7047, 0.6226], ["Ca", 0.0372, 0.4431, 0.7867], ["O", 0.0402, 0.2584, 0.4837], ["Ca", 0.7765, 0.935, 0.7562], ["O", 0.1011, 0.4496, 0.8979], ["Ca", 0.0205, 0.4836, 0.9549], ["O", 0.8073, 0.4233, 0.4827], ["La", 0.0152, 0.7781, 0.4323], ["O", 0.4463, 0.1592, 0.8229], ["Ca", 0.7585, 0.3184, 0.7827], ["O", 0.872, 0.3729, 0.3883], ["O", 0.3465, 0.0742, 0.7212], ["O", 0.17, 0.0084, 0.8006], ["O", 0.3277, 0.6846, 0.5661], ["La", 0.1038, 0.1615, 0.6256], ["Ca", 0.0203, 0.4707, 0.4712], ["O", 0.1206, 0.9181, 0.5521], ["O", 0.9723, 0.032, 0.748], ["Ca", 0.2492, 0.7345, 0.9538], ["Ca", 0.3395, 0.9326, 0.7677], ["Ca", 0.3444, 0.9106, 0.4546], ["O", 0.0488, 0.6249, 0.568], ["La", 0.9341, 0.3235, 0.8784], ["La", 0.9326, 0.961, 0.6882], ["O", 0.7902, 0.4007, 0.6554], ["La", 0.7342, 0.5953, 0.4571], ["Ca", 0.5967, 0.031, 0.8104], ["Ca", 0.5539, 0.0553, 0.7158], ["O", 0.3705, 0.8785, 0.3868], ["Ca", 0.0621, 0.8246, 0.7725], ["O", 0.9245, 0.7706, 0.7289], ["Ca", 0.7336, 0.9953, 0.4291], ["O", 0.5492, 0.8982, 0.7612], ["O", 0.4888, 0.4678, 0.4159], ["O", 0.0281, 0.6945, 0.9636], ["O", 0.6397, 0.6909, 0.8838], ["Ca", 0.7975, 0.669, 0.9235], ["O", 0.9249, 0.6756, 0.4818], ["O", 0.3264, 0.1387, 0.6245], ["O", 0.2274, 0.712, 0.4125], ["La", 0.1862, 0.7147, 0.5226], ["O", 0.3805, 0.7473, 0.4867], ["O", 0.5245, 0.0266, 0.4159], ["Ca", 0.2811, 0.3638, 0.9142], ["O", 0.1549, 0.2303, 0.6867], ["O", 0.7976, 0.4784, 0.9621], ["O", 0.8792, 0.4067, 0.7412], ["O", 0.2729, 0.1537, 0.8941], ["O", 0.7895, 0.4618, 0.5759], ["O", 0.9812, 0.0936, 0.8754], ["O", 0.6164, 0.4359, 0.8117], ["Ca", 0.485, 0.8163, 0.8962], ["O", 0.4807, 0.9725, 0.5578], ["Ca", 0.3592, 0.2405, 0.6781], ["O", 0.6064, 0.2376, 0.5724], ["O", 0.2217, 0.8213, 0.7307], ["Ca", 0.0579, 0.3199, 0.548], ["O", 0.1263, 0.1262, 0.3877], ["O", 0.4599, 0.7646, 0.9579], ["O", 0.4767, 0.878, 0.6564], ["O", 0.7171, 0.2077, 0.4115], ["O", 0.9323, 0.2915, 0.817], ["O", 0.6501, 0.6229, 0.51], ["O", 0.8508, 0.5325, 0.8785], ["Ca", 0.7917, 0.2601, 0.6038], ["La", 0.7235, 0.8164, 0.628], ["Ca", 0.826, 0.66, 0.5455], ["O", 0.0797, 0.376, 0.6095], ["O", 0.7807, 0.7876, 0.4126], ["Ca", 0.7362, 0.2431, 0.6919], ["O", 0.3177, 0.0903, 0.4843], ["O", 0.9103, 0.8008, 0.8885], ["O", 0.612, 0.6882, 0.5936], ["O", 0.8043, 0.9392, 0.8195], ["Ca", 0.8424, 0.2376, 0.4644], ["O", 0.9616, 0.2787, 0.9607], ["La", 0.7955, 0.9814, 0.8868], ["Ca", 0.5668, 0.7857, 0.7057], ["O", 0.132, 0.8949, 0.4668], ["O", 0.5593, 0.1877, 0.6675], ["O", 0.4168, 0.4692, 0.622], ["La", 0.9261, 0.9939, 0.5343], ["La", 0.1516, 0.9911, 0.9045], ["La", 0.9368, 0.5312, 0.6207], ["O", 0.5326, 0.2238, 0.9567], ["Ca", 0.3458, 0.5861, 0.4503], ["Ca", 0.7401, 0.2541, 0.9531], ["Ca", 0.2461, 0.1678, 0.8311], ["Ca", 0.4251, 0.3569, 0.8098], ["Ca", 0.5045, 0.2501, 0.4318], ["O", 0.7159, 0.9293, 0.6931], ["O", 0.9478, 0.9977, 0.4134], ["O", 0.1229, 0.1216, 0.9863], ["Ca", 0.076, 0.6531, 0.8732], ["O", 0.6628, 0.6505, 0.6723], ["O", 0.4316, 0.3821, 0.8734], ["O", 0.223, 0.7074, 0.6413], ["O", 0.6362, 0.6307, 0.9857], ["O", 0.0178, 0.6534, 0.8135], ["Ca", 0.6548, 0.4107, 0.5294], ["O", 0.0153, 0.5328, 0.6809], ["O", 0.8957, 0.1577, 0.6588], ["O", 0.2111, 0.5083, 0.489], ["Ca", 0.1639, 0.1513, 0.7445], ["Ca", 0.8276, 0.7109, 0.8378], ["Ca", 0.2838, 0.9278, 0.6771], ["O", 0.9467, 0.1635, 0.5706], ["Ca", 0.4953, 0.1723, 0.8877], ["Ca", 0.1363, 0.1045, 0.4545], ["O", 0.2264, 0.5248, 0.9628]]}, "definitions": "The barrier for holes is the channel's valence edge less the insulator's, and that for electrons is the insulator's conduction edge less the channel's. By our own rule, the glass's valence edge passes over one filled level for every 20 anions, which in oxides usually puts it 0.2 to 0.7 eV under the highest, and with nitrogen can put it further. Its conduction edge passes over up to as many empty levels that are spread over fewer than ten atoms.", "run_times": ["r²SCAN and HSE06 on the channel's crystal in our DFT code (8 atoms): 26 s on 16 vCPUs (Intel Xeon).", "melt, quench and vibrations of the glass with PET-MAD, 6 runs (105 atoms): 1,251 to 3,013 s each on 4 vCPUs (AMD EPYC, Intel Xeon).", "r²SCAN relaxation of the glass in our DFT code, 6 runs (105 atoms): 116 to 1,186 s each on 16 vCPUs (AMD EPYC, Intel Xeon).", "levels of the glass in our DFT code, once with HSE06 and twice with dielectric-dependent PBE0, 6 runs (105 atoms): 296 to 961 s each on 16 vCPUs (AMD EPYC, Intel Xeon).", "melt and quench of the insulator on the channel with PET-MAD, 10 runs (230 atoms): 523 to 1,324 s each on 16 vCPUs (AMD EPYC, Intel Xeon).", "r²SCAN relaxation of the stack in our DFT code, 10 runs (230 atoms): 202 to 426 s each on 16 vCPUs (AMD EPYC, Intel Xeon)."]}